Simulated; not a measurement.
{"property": "adsorption energy", "adsorbate": "Cl", "adsorbate_name": "chlorine atom", "adsorbate_formula": "Cl", "surface": "bare monoclinic ZrO₂(001)", "series": ["Adsorption of single atoms on bare monoclinic ZrO₂(001), changing the element", "Adsorption of Cl on monoclinic ZrO₂(001), changing how the surface is ended"], "definition": "The energy of the slab with one adsorbate, less those of the relaxed clean slab and the free adsorbate, so that a negative one means binding. It has no zero-point, thermal or spin–orbit term.", "method": "Plane-wave PAW DFT, with a dipole correction and Gaussian smearing of 0.01 eV, extrapolated to none. r²SCAN+rVV10 relaxed the slabs at a cutoff of 570 eV with the Γ point. rev-vdW-DF2, RPBE-D3, HSE06-D3 and ωB97M-V are self-consistent single points on those structures, at 510 eV (570 for ωB97M-V). D3 is the dftd3 library's, with zero damping for RPBE and Becke–Johnson damping for HSE06. The free adsorbate is in a box, at Γ. The DFT code's cutoffs are the middle of a smooth edge, and its single points have its search for lower electronic states. Its runs with the adsorbate are spin-polarised, with the total moment held.", "slab": "The slab was cut from the bulk crystal, with 4 trilayers, of which the lowest is held. Its back is bare and relaxed. Its cell has 64 O and 32 Zr, and one adsorbate on one side, which is 0.93 per nm².", "search": "The learned potential PET-MAD with D3 proposed poses from 64 starts and 8 further moves. DFT took a few steps in 3 trials, and went on to relax 1. The search didn't look for reactions with the surface or for sites beneath it, which may lie lower. Starts were put in contact, so a barrier may lie between the gas and a structure here.", "known_errors": "Against 25 measured energies of small molecules on bare MgO, TiO₂ and ZnO, r²SCAN+rVV10 passed our check. It missed them by 0.12 eV on average (20% of their mean), always binding too strongly, and changes between like cases by 0.08 eV (23%). The other methods' errors in the energies were 9% in rev-vdW-DF2, 17% in RPBE-D3, 24% in HSE06-D3 and 19% in ωB97M-V. None of those adsorbates had Cl, so this case counts as unchecked. In 76 adsorptions of molecules on silicon and, less often, its oxide and nitride, mostly weak ones, the mean differences from our values corrected to CCSD(T) were 8% (0.05 eV) for r²SCAN+rVV10, 10% for rev-vdW-DF2, 12% for ωB97M-V, 15% for RPBE-D3 and 17% for HSE06-D3. In 70 random cases, two searches that were at least as thorough as this one differed by over 0.05 eV in five (by up to 1.2 eV, or about 50%), and in a sixth only one of them found a minimum with the molecule whole. So a lower structure is missed in a few per cent or more. In 25 cases, 1.3 to 2 times the area moved the energy by 0.02 eV on average (1%), and 0.19 at most. In 27 cases on nine crystalline faces, a slab half as thick again moved it by 0.01 eV on average (1%) and 0.08 at most, but on rutile TiO₂(110) the thickness moved it by up to 0.3 eV (12%).", "notes": ["The energies here count from a higher, metastable form."], "adsorption_energy_eV": {"r²SCAN+rVV10": -2.29, "rev-vdW-DF2": -1.99, "RPBE-D3": -1.71, "HSE06-D3": -2.27, "ωB97M-V": -2.07}, "the_same_from_half_of_Cl2_eV": {"r²SCAN+rVV10": -0.98, "rev-vdW-DF2": -0.58, "RPBE-D3": -0.41, "HSE06-D3": -0.96, "ωB97M-V": -0.82}, "in_r²SCAN+rVV10": {"geometry": {"about": "A bond here is a distance within 0.4 Å of the sum of two covalent radii, or 0.3 Å with H.", "binding": "It is bonded to 2 Zr of the surface. Within the slab 1 Zr–O bond opened and 1 Zr–O bond formed.", "bonds_to_the_surface": {"adsorbate Cl to surface Zr (which had bonds to 6 O)": {"ang": [2.53], "bond_index_ICOBI": [0.58]}, "adsorbate Cl to surface Zr (which had bonds to 5 O)": {"ang": [2.81], "bond_index_ICOBI": [0.3]}}, "height_of_its_lowest_Cl_over_the_outermost_O_ang": 0.75, "largest_move_in_the_slab_but_for_H_ang": {"O": 2.41}, "shortest_distance_to_its_periodic_images_ang": 10.26}, "parts_of_the_energy_eV": {"straining_the_slab": 2.63, "joining_the_two_in_those_shapes": -4.92}, "rVV10's_term_within_the_whole_eV": -0.19, "bader_charges_e": {"net_on_the_adsorbate's_atoms": -0.71, "at_its_closest_bonds_before_and_after": {"surface Zr (which had bonds to 6 O)": [2.63, 2.59], "surface Zr (which had bonds to 5 O)": [2.61, 2.62]}}, "shift_of_the_vacuum_level_on_adsorption_eV": 0.27, "moments_muB": {"free_adsorbate": 1.0, "clean_slab": 0.0, "slab_with_the_adsorbate": 1.0, "of_which_on_the_adsorbate_by_hirshfeld": 0.0, "largest_on_an_atom_of_the_slab": {"O": 0.78}}, "vibrations": {"about": "Harmonic and unscaled. The slab is fixed but for atoms bonded to the adsorbate (unless 6.5 or more times as heavy as their partner), so some modes are partly the slab's. The zero-point change is with all of it fixed. The adsorbed list has only modes with over 12% of their kinetic energy on the adsorbate. Modes against the surface are rough, and those under 100 cm⁻¹ aren't listed.", "adsorbed_per_cm": [312], "change_of_zero_point_energy_on_adsorption_eV": 0.03}, "structure": {"about": "In Å, from the slab's nearest atom, with z along the outward normal.", "cell_ang": [[10.255, 0.0, 0.0], [0.0, 10.464, 0.0], [0.0, 0.0, 27.0]], "adsorbate": ["Cl 1.54 -0.88 1.81"], "nearest_atoms_of_the_slab": ["Zr 0.00 0.00 0.00", "Zr 2.58 -3.04 0.33", "O 1.07 -3.88 1.28", "O 3.74 -1.44 -0.43", "O 1.35 -1.78 -1.31", "O 1.65 0.96 -0.91", "O 4.10 1.24 0.95", "O -1.12 1.26 0.92", "O -1.36 -1.41 -0.44", "Zr 2.60 2.43 0.22"]}}, "orbital_levels_from_the_vacuum_eV": {"about": "A thin slab's edges differ from a thick crystal's, and may be those of either face. An empty level within 1.2 eV of the vacuum is left out.", "r²SCAN+rVV10": {"clean_slab_over_the_whole_zone": {"highest_filled": -7.34, "lowest_empty": -3.36}, "free_adsorbate": {"highest_filled": -8.41, "lowest_empty": -7.13}, "with_the_adsorbate_on_the_mesh": {"highest_filled": -7.62, "lowest_empty": -6.04, "shares_of_those_on_the_adsorbate": [0.0, 0.0]}}, "HSE06": {"clean_slab_over_the_whole_zone": {"highest_filled": -8.05, "lowest_empty": -2.99}, "free_adsorbate": {"highest_filled": -9.18, "lowest_empty": -6.64}, "with_the_adsorbate_on_the_mesh": {"highest_filled": -8.34, "lowest_empty": -5.46, "shares_of_those_on_the_adsorbate": [0.0, 0.0]}}}, "runs_below": "They are those on the slab with its adsorbate, and any that ran out of memory. The references' had like inputs, and are left out with their warnings. The first steps were stopped after six on purpose, which the DFT code can call a failure.", "run_times": ["search for poses with the learned potential PET-MAD-S 1.6.0 and D3 (97 atoms): 286 s on 16 vCPUs (Intel Xeon).", "r²SCAN+rVV10 first steps from several poses in the DFT code (97 atoms): 499 s on 8 vCPUs (AMD EPYC).", "r²SCAN+rVV10 relaxation (97 atoms): 237 s on 8 vCPUs (Intel Xeon).", "r²SCAN+rVV10 forces at displaced structures, for vibrations, in the DFT code (97 atoms): 946 s on 8 vCPUs (AMD EPYC).", "r²SCAN+rVV10 single point (97 atoms): 298 s on 8 vCPUs (AMD EPYC).", "rev-vdW-DF2 and RPBE single points (97 atoms): 166 s on 8 vCPUs (AMD EPYC).", "HSE06 single point (97 atoms): 26 s on one H200.", "ωB97M-V single point (97 atoms): 74 s on one H200."]}